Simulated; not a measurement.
{"formula": "BaSr2(AsO4)2", "space_group": "R-3m", "property": "electric field gradients and quadrupole couplings", "method": {"name": "r²SCAN", "program": "dft", "known_error": "In our tests on 74 crystals, 83 quadrupole couplings of various elements lay typically 10% from the measured ones, and within 25% four times in five, though small ones can be far off."}, "notes": ["The gradients are for atoms at rest. Vzz is the tensor's principal value of largest size. A coupling is the size of eQVzz/h, for the isotope's tabulated quadrupole moment Q (Stone, IAEA, INDC(NDS)-0833, 2021). A site's number counts its element's sites in the structure's order.", "The remaining notes are on the crystal's structure and ground state.", "The gap in r²SCAN is typically 20 to 30% too narrow, by our tests."], "values": {"sites": {"Ba": {"Vzz_1e21_V_per_m2": -21.9, "asymmetry": 0.0, "isotope": "137Ba", "quadrupole_coupling_size_MHz": 125, "highest_NQR_line_MHz": 62.4}, "Sr": {"Vzz_1e21_V_per_m2": -5.09, "asymmetry": 0.0, "isotope": "87Sr", "quadrupole_coupling_size_MHz": 37.5, "highest_NQR_line_MHz": 6.26}, "As": {"Vzz_1e21_V_per_m2": -1.18, "asymmetry": 0.0, "Vzz_axis": "along c (towards a neighbouring O)", "isotope": "75As", "quadrupole_coupling_size_MHz": 8.88, "highest_NQR_line_MHz": 4.44}, "O1": {"Vzz_1e21_V_per_m2": 12.6, "asymmetry": 0.0, "isotope": "17O", "quadrupole_coupling_size_MHz": 7.78, "highest_NQR_line_MHz": 2.33}, "O2": {"Vzz_1e21_V_per_m2": 11.9, "asymmetry": 0.29, "isotope": "17O", "quadrupole_coupling_size_MHz": 7.39, "highest_NQR_line_MHz": 2.18}}}, "structure": {"cell": {"a": 5.638, "c": 20.449}, "sites": [["Ba", "3a", 0, 0, 0], ["Sr", "6c", 0, 0, 0.2048], ["As", "6c", 0, 0, 0.4092], ["O", "6c", 0, 0, 0.3265], ["O", "18h", 0.1629, 0.8371, 0.5625]], "relaxed_in": "r²SCAN", "starting_structure": "a calculated one, made by putting other elements into a structure from the Materials Project or the Crystallography Open Database and relaxing it with the learned potential PET-OMat"}, "ground_state": {"method": "r²SCAN", "program": "dft", "energy_above_hull_meV_per_atom": 10, "magnetic_order": "none"}, "notes_on_the_results": {"notes": ["By Löwdin's projections, As's p orbital along the axis of Vzz holds 0.67 electrons, and the two across it 0.68 each on average. These counts move charge from anions to cations, so they compare only between sites with like neighbours, and to about 0.03 electron. In our tests an imbalance of under 0.2 electron followed the gradient poorly."]}, "run_times": {"this_property": ["r²SCAN single point with electric field gradients (13 atoms, 245 k-points): 14 s on 4 vCPUs (AMD EPYC).", "r²SCAN single point (13 atoms, 245 k-points): 14 s on 4 vCPUs (AMD EPYC).", "Together these used 1.9 vCPU-minutes."]}}